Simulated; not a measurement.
{"formula": "La3Ni2Pt7", "space_group": "R-3m", "property": "relaxed structure and formation energy", "method": {"name": "r²SCAN", "program": "our DFT code", "known_error": "On magnetic metals in our tests, it missed measured formation enthalpies by 0.08 eV per atom and volumes by 2% on average. Its competing phases and elements may have used any of our builds. Put on one zero, their energies agreed within 0.13 meV per atom in nine of ten, but about one magnetic run in fifty ended in another state."}, "notes": ["A learned potential took the relaxation's first steps, and DFT finished it. No distortion of lower symmetry was looked for, except any that an order of spins or orbitals brings, so the crystal may be unstable against one.", "The values with spin–orbit coupling rest on a further run, with no atom moved and the spins started along c. All the others leave it out. In our tests on six compounds, our DFT code and VASP differed by 0.01 eV per atom on average in the coupling's effect on the formation energy.", "The hull is built from a list of measured and predicted phases of these elements, in the same method. Most of those were relaxed by a learned potential and then loosely by DFT, which in a few left the potential's cell as it was.", "In our tests the cohesive energies of 22 transition metals missed by 0.4 eV per atom on average, and a compound carries its elements' errors in proportion.", "The states at the Fermi level are averaged over about 0.1 eV.", "A label such as La1 counts that element's sites, in the structure's order.", "The formation energy is relative to double hcp La, ferromagnetic fcc Ni and fcc Pt.", "Our list of phases has no other structure of this formula, so none was compared.", "r²SCAN can give a metal moments that are too large, or that the real one lacks, and can choose the wrong order."], "caution": "Some of these results are doubtful; see the notes after them.", "values": {"formation_energy_eV_per_atom": -0.935, "energy_above_hull_meV_per_atom": 18, "cohesive_energy_eV_per_atom": 6.01, "band_gap_eV": 0.0, "states_at_fermi_level_per_eV_per_atom": 0.55, "unenhanced_sommerfeld_coefficient_mJ_per_K2_per_mol_of_atoms": 1.29, "density_g_per_cm3": 14.23, "volume_Å3_per_atom": 18.47, "magnetic_order": "ferromagnetic", "kind_of_order_is_decided_in_this_method": false, "net_moment_μB_per_formula_unit": 1.36, "formation_energy_with_spin_orbit_eV_per_atom": -0.916, "band_gap_with_spin_orbit_eV": 0.0, "states_at_fermi_level_with_spin_orbit_per_eV_per_atom": 0.58, "dimensions_of_bonding": 3, "is_polar": false, "nearest_neighbours_Å": {"Ni–Pt": 2.55, "Pt–Pt": 2.71, "La–Ni": 3.14, "La–Pt": 3.14}, "neighbours": {"La1": "6 Ni at 3.14 Å, 12 Pt at 3.39 Å and 2 La at 3.59 Å", "La2": "12 Pt (6 at 3.14, 3 at 3.23 and 3 at 3.39 Å) and 4 La (3 at 3.46 and 1 at 3.59 Å)", "Ni": "6 Pt (3 at 2.55 and 3 at 2.58 Å), 3 La at 3.14 Å and 3 Ni at 3.14 Å", "Pt1": "6 Pt at 2.78 Å and 6 La at 3.23 Å [icosahedron]", "Pt2": "2 Ni at 2.55 and 2.58 Å, 5 Pt (2 at 2.71, 2 at 2.74 and 1 at 2.78 Å) and 5 La (2 at 3.14 and 3 at 3.39 Å) [icosahedron]"}, "lowest_mixture_of_other_formulas": [{"formula": "La7Pt16", "space_group": "I-42m", "share_of_atoms": 0.605, "formation_energy_eV_per_atom": -1.148, "structure_is_by_analogy": true}, {"formula": "LaNi3Pt2", "space_group": "Cmmm", "share_of_atoms": 0.21, "formation_energy_eV_per_atom": -0.605, "structure_is_by_analogy": true}, {"formula": "LaNi2Pt3", "space_group": "P6/mmm", "share_of_atoms": 0.184, "formation_energy_eV_per_atom": -0.709, "structure_is_from": "OQMD"}], "energy_above_that_mixture_meV_per_atom": 18}, "structure": {"cell": {"a": 5.446, "c": 25.883}, "sites": [["La", "3a", 0, 0, 0], ["La", "6c", 0, 0, 0.1388], ["Ni", "6c", 0, 0, 0.333], ["Pt", "3b", 0, 0, 0.5], ["Pt", "18h", 0.1656, 0.8344, 0.2551]], "relaxed_in": "r²SCAN", "before_relaxation": {"source": "a calculated one from the Alexandria database", "space_group": "R-3m", "cell": {"a": 5.474, "c": 26.11}, "sites": [["La", "3a", 0, 0, 0], ["La", "6c", 0, 0, 0.1391], ["Ni", "6c", 0, 0, 0.3329], ["Pt", "3b", 0, 0, 0.5], ["Pt", "18h", 0.1655, 0.8345, 0.2542]]}}, "notes_on_the_results": {"notes": ["The relaxed crystal is itself among the listed phases, one from OQMD.", "The magnetic order is undecided, since the lowest states are too close to rank with confidence."]}, "run_times": {"relaxation_and_ground_state": ["The learned potential PET-OMat, first guess at the structure, which DFT may not use (12 atoms): 7 s on 4 vCPUs (Intel Xeon).", "Our DFT code, r²SCAN single point, 4 runs (12 atoms): from 13 s (49 k-points, spin-polarised) to 54 s (196 k-points, spin-polarised, light settings) on 4 vCPUs (AMD EPYC), summing to 1.7 min.", "Our DFT code, r²SCAN single point, 11 runs (spin-polarised): from 10 s (12 atoms, 256 k-points, light settings) to 1.7 min (48 atoms, 64 k-points, light settings) on 16 vCPUs (AMD EPYC), summing to 7.8 min.", "Our DFT code, r²SCAN relaxation (12 atoms, 196 k-points, spin-polarised, 5 steps): 17 s on 16 vCPUs (AMD EPYC).", "Our DFT code, r²SCAN single point with band energies (12 atoms, 512 k-points, bands at 98 k-points, spin-polarised): 30 s on 16 vCPUs (AMD EPYC).", "Our DFT code, r²SCAN single point with density of states (12 atoms, 108 k-points, 864-point k-mesh for the density of states, spin-polarised): 21 s on 16 vCPUs (AMD EPYC).", "Our DFT code, r²SCAN+SOC single point with density of states (12 atoms, 108 k-points, 864-point k-mesh for the density of states): 56 s on 16 vCPUs (AMD EPYC).", "Together these used 2.8 vCPU-hours."]}}